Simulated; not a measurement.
{"formula": "CaS", "space_group": "Fm-3m", "property": "point defect", "of": {"defect": "Li on Ca's site"}, "method": {"name": "DD-RSH-CAM supercell at one k-point, with the atoms held where r²SCAN left them after a search in PBEsol, and corrected for its size", "program": "VASP 6.6.1, with our DFT code for the band gap and the permittivities, and pydefect 0.10.1 for the correction", "known_error": "Four deep acceptors' levels were 0.4 to 1.2 eV deeper than measured."}, "notes": ["Charges from +1 to −1 were calculated, in a supercell of 54 atoms whose images lie 12.1 Å apart. There, at one mean-value k-point, away from Γ, VASP relaxed ten defect structures with PBEsol, and then, with r²SCAN, the best at each charge that the defect held. A relaxation stops, often at its first step in the second functional, once it is predicted to gain under 4 meV more in the first or 8 meV in the second, and that gain is counted. One that runs out of steps may have up to 50 meV left. The size correction (after Kumagai and Oba) uses a static permittivity of 10.8.", "This Li has no valence electron left to give once the defect's charge is −1, so at +1 the further holes are on the host's atoms. Only the nearest neighbours are listed, so longer bonds may be left out.", "The remaining notes are on the crystal's structure and ground state.", "The gap in r²SCAN is typically 20 to 30% too narrow, by our tests."], "caution": "Some of these results are doubtful; see the notes after them.", "structure": {"cell": {"a": 5.696}, "sites": [["Ca", "4a", 0, 0, 0], ["S", "4b", 0.5, 0.5, 0.5]], "relaxed_in": "r²SCAN", "starting_structure": "a measured one from the Crystallography Open Database"}, "values": {"host_band_gap_eV": 4.23, "stable_charges": [1, -1], "further_charges_may_be_stable": true, "transition_levels": [{"charges": "+1/-1", "above_valence_band_eV": 0.76, "below_conduction_band_eV": 3.47}]}, "ground_state": {"method": "r²SCAN", "program": "our DFT code", "energy_above_hull_meV_per_atom": 0, "magnetic_order": "none"}, "notes_on_the_results": {"notes": ["VASP then ran DD-RSH-CAM on three of the defect's structures and on the perfect cell, with the atoms held. Those are the states that were stable in r²SCAN or might become so, and the hybrid hasn't tested any other charge. The valence-band top is the perfect cell's highest level, moved by r²SCAN's step from its k-point to the true top, and the gap of 4.2 eV is DD-RSH-CAM's by our DFT code. DD-RSH-CAM's share of exact exchange falls from 100% at short range to 22% at long range, which is the inverse of the crystal's electronic permittivity, and is half way between at 0.4 Å.", "As the Fermi level rises through the gap, the defect's charge goes from +1 to −1. (+1/−1) lies 0.76 eV above the valence-band top and 3.47 eV below the conduction-band bottom. It takes more than one electron at once (negative U), and there the charge 0 lies 0.27 eV higher.", "Counting from the valence-band top, the study from r²SCAN's energies, in HSE06's gap of 3.4 eV, has (0/−1) at 0.47 eV. That puts (0/−1) 2.95 eV below HSE06's conduction-band bottom. That study's energy at a charge of 0 isn't plain r²SCAN's, whose self-interaction tends to spread a carrier. The trapped hole's energy is taken from its orbital, as calculated in the same structure without that carrier.", "At a charge of −1, it has 6 S at 2.84 to 2.90 Å, where Ca had 6 S at 2.85 Å. At a charge of +1, it has 6 S at 2.50 to 3.01 Å, where Ca had 6 S at 2.85 Å, and lies 0.5 Å off the site, and 2 S atoms have moved 1.0 Å towards the defect's site, and two S have formed a bond of 2.13 Å.", "With self-interaction taken out, the study in r²SCAN traps a hole 0.47 eV from the valence-band top, at a charge of 0. Methods can differ by half an eV or more on such a carrier, even on one structure.", "No starting structure put a second hole into the first one's distortion, so a state with two may lie lower than any here, which would deepen its level or add one."]}, "run_times": {"this_property": ["Our DFT code, r²SCAN DFPT permittivity and Born charges with their ground state (2 atoms, 6×6×6 k-mesh, further k-points of its own for the field's response): 7 s on 4 vCPUs (AMD EPYC).", "Our DFT code, RPA@r²SCAN dielectric matrix at one q-point with its ground state (2 atoms, 2×2×2 k-mesh, 415 empty bands, 150 eV screening cutoff): 2 s on 4 vCPUs (AMD EPYC).", "Our DFT code, DD-RSH-CAM single point (2 atoms, 6×6×6 k-mesh): 5 s on 16 vCPUs (AMD EPYC).", "Our DFT code, r²SCAN single point (2 atoms, 6×6×6 k-mesh): 4 s on 4 vCPUs (AMD EPYC).", "Our DFT code, HSE06 single point (2 atoms, 6×6×6 k-mesh): 4 s on 16 vCPUs (AMD EPYC).", "Our DFT code, r²SCAN single point with band energies (2 atoms, 7×7×7 k-mesh, bands at 4 k-points): 4 s on 4 vCPUs (AMD EPYC).", "Our DFT code, r²SCAN DFPT Γ-point phonons, permittivity and Born charges with their ground state (2 atoms, 6×6×6 k-mesh, further k-points of its own for the field's response): 8 s on 4 vCPUs (AMD EPYC).", "pydefect, finite-size charge corrections, 17 runs: 1 to 3 s each on 4 vCPUs, summing to 34 s.", "Its runs, timed or not, include those on the perfect crystal, and the semilocal search for the defect's structures."]}}